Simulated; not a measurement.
{"material": "amorphous AlNdO₃ on GaN", "family": "amorphous insulators on GaN and silicon carbide", "design": {"channel": "GaN", "host": "Al", "guest": "Nd", "share": 0.5, "nitrogen": 0}, "what": "one cell of amorphous AlNdO₃", "formula": "Al21Nd21O63", "method": "Quenched from the melt with the learned potential PET-MAD, which also gave the vibrations, and relaxed with its cell in r²SCAN (our DFT code). The gap with vibrations is from one snapshot, so its difference from the gap at rest is noisy. A gap is at Γ. It passes over one filled level for every 20 anions, and up to as many empty ones that are spread over fewer than ten atoms. The optical permittivity is from r²SCAN in VASP.", "check_against_measurements": {"summary": "Barriers for holes were compared with 18 photoemission values from three groups, mostly of simple oxides on GaN. A change of insulator within one group's values was 0.63 eV off, against 1.03 eV for predicting no change, but among the metal oxides alone it was hardly better than predicting no change. Barriers for electrons failed the same check (1.6 eV off, no better than no change), and oxynitrides, the interface's own dipole and the other properties are unchecked.", "properties": {"barrier for holes": {"bar": "missed, with an error in a change of 0.63 eV, where 0.5 was allowed and predicting no change gives 1.03", "least_change_taken_as_resolved": "0.65 eV"}}, "failed": {"barrier for electrons": "an error in a change of 1.63 eV, against a bar of 0.50 and 1.60 for predicting no change"}}, "known_limit": "Against 12 measured cases on GaN and SiC, ten of this method's conduction edges were within about 0.8 eV, as often high as low. MgO's was about 3 eV too low, and that of an oxide of Al and Ti 1.5 eV too high. So a change in the barrier for electrons between insulators was no better than predicting none. Where our DFT code holds a lanthanide's 4f shell in the core, it uses pslibrary's PAW files with an added f projector. That projector was set by agreement with VASP, so a repeat in VASP isn't wholly independent.", "caveats": ["The learned potential treated Nd as La. DFT has Nd with its 4f shell in the core, so the edges leave out any 4f levels.", "By our own rule, a cell is partly crystallised if its cations' strongest Bragg peak is over half a perfect crystal's. Glassy ones have 0.15 to 0.4 of it, and some lie between.", "The hybrid's gaps of these glasses can miss those of real films by about 2 eV either way. Silica's is 9.9 eV against a measured 8.9 (Afanas'ev and Stesmans, 2000), and MgO's barriers on GaN are 2.3 eV for holes and 0.1 for electrons, against a measured 1.2 and 2.8 (Supardan and colleagues, 2019)."], "quench_ps": 13.8, "partly_crystallised": false, "density_g_cm3": 5.083, "optical_permittivity_zz": 3.401, "gap_ev": {"r2scan": 4.276, "hse06": 5.276, "dielectric_dependent_pbe0": 6.416, "dielectric_dependent_pbe0_with_vibrations": 6.156}, "cations": {"Al": {"anions_around": 4.048, "median_bond_angstrom": 1.767}, "Nd": {"anions_around": 6.714, "median_bond_angstrom": 2.443}}, "largest_force_left_ev_angstrom": 0.037, "structure_from_learned_potential": {"lattice_angstrom": [[11.577, 0.0, 0.0], [0.0, 11.577, 0.0], [0.0, 0.0, 11.577]], "sites_fractional": [["Al", 0.3932, 0.3051, 0.7135], ["O", 0.9797, 0.4889, 0.5153], ["O", 0.7485, 0.0151, 0.9605], ["Al", 0.0872, 0.5576, 0.8328], ["Nd", 0.9413, 0.5759, 0.1004], ["O", 0.6164, 0.6777, 0.5738], ["O", 0.7303, 0.9692, 0.3915], ["Nd", 0.0211, 0.6818, 0.5692], ["O", 0.2345, 0.5894, 0.5019], ["O", 0.5461, 0.6653, 0.8479], ["O", 0.955, 0.5924, 0.7641], ["O", 0.2317, 0.7938, 0.6264], ["O", 0.0777, 0.4152, 0.1707], ["O", 0.6372, 0.02, 0.7303], ["Nd", 0.165, 0.4354, 0.3573], ["Al", 0.6429, 0.1169, 0.9873], ["Nd", 0.9538, 0.2537, 0.0871], ["O", 0.9078, 0.2507, 0.8864], ["Al", 0.3377, 0.5648, 0.1831], ["Nd", 0.1975, 0.2001, 0.5573], ["O", 0.7635, 0.6011, 0.1987], ["Al", 0.972, 0.3475, 0.5757], ["Al", 0.516, 0.8042, 0.1676], ["Nd", 0.643, 0.6028, 0.0416], ["O", 0.9283, 0.8211, 0.9519], ["O", 0.6762, 0.5032, 0.7177], ["O", 0.6172, 0.1633, 0.1307], ["Nd", 0.8203, 0.4289, 0.8473], ["O", 0.4318, 0.9373, 0.1504], ["O", 0.7534, 0.791, 0.7705], ["O", 0.8189, 0.6177, 0.936], ["O", 0.9416, 0.9647, 0.2805], ["Al", 0.5052, 0.0555, 0.6565], ["Al", 0.1676, 0.4136, 0.0473], ["O", 0.5054, 0.0457, 0.9708], ["Nd", 0.7595, 0.5165, 0.5375], ["O", 0.8565, 0.2412, 0.2478], ["O", 0.5488, 0.99, 0.5276], ["O", 0.1459, 0.8622, 0.1655], ["Nd", 0.7187, 0.8646, 0.5812], ["Al", 0.4921, 0.0874, 0.1721], ["O", 0.37, 0.788, 0.4051], ["Al", 0.2976, 0.5239, 0.6244], ["Al", 0.8899, 0.9684, 0.954], ["Nd", 0.5056, 0.6395, 0.3962], ["Nd", 0.3507, 0.6193, 0.8751], ["O", 0.1378, 0.9985, 0.7181], ["Al", 0.2669, 0.9391, 0.6518], ["O", 0.1518, 0.0929, 0.2179], ["O", 0.4837, 0.2074, 0.6344], ["Nd", 0.4675, 0.3074, 0.4279], ["Nd", 0.3017, 0.9669, 0.3366], ["Al", 0.6072, 0.0578, 0.4075], ["Al", 0.989, 0.9566, 0.6991], ["O", 0.2489, 0.0355, 0.9955], ["O", 0.5933, 0.7843, 0.2957], ["O", 0.8422, 0.7227, 0.4838], ["O", 0.1359, 0.7859, 0.4049], ["O", 0.3402, 0.3826, 0.589], ["O", 0.5632, 0.4274, 0.1004], ["O", 0.2629, 0.0142, 0.5173], ["O", 0.2033, 0.6209, 0.2273], ["O", 0.1808, 0.2624, 0.0269], ["O", 0.2744, 0.2738, 0.3897], ["O", 0.376, 0.4843, 0.3078], ["O", 0.617, 0.8051, 0.0562], ["O", 0.1458, 0.6682, 0.9214], ["O", 0.0239, 0.2606, 0.4605], ["Nd", 0.5927, 0.8671, 0.8656], ["O", 0.3978, 0.97, 0.7202], ["O", 0.3766, 0.1783, 0.1386], ["Nd", 0.1065, 0.1859, 0.8396], ["Nd", 0.7841, 0.1557, 0.7488], ["O", 0.9949, 0.0292, 0.0476], ["O", 0.8924, 0.0128, 0.5965], ["Nd", 0.4628, 0.3104, 0.9901], ["O", 0.8306, 0.3341, 0.6317], ["O", 0.9771, 0.7038, 0.2421], ["O", 0.4208, 0.5962, 0.6687], ["O", 0.304, 0.4815, 0.0544], ["O", 0.0628, 0.2973, 0.6848], ["O", 0.2021, 0.5387, 0.739], ["O", 0.0666, 0.4487, 0.9375], ["Al", 0.2358, 0.144, 0.1035], ["Al", 0.5687, 0.6098, 0.7055], ["O", 0.6158, 0.4573, 0.4096], ["O", 0.9405, 0.0287, 0.8232], ["Nd", 0.1371, 0.8594, 0.9328], ["O", 0.2785, 0.2174, 0.7546], ["Al", 0.12, 0.7429, 0.259], ["O", 0.443, 0.6693, 0.1518], ["Al", 0.0514, 0.9827, 0.1824], ["Al", 0.381, 0.9616, 0.9996], ["Nd", 0.8763, 0.1157, 0.3994], ["Al", 0.8793, 0.727, 0.8318], ["O", 0.4244, 0.4033, 0.8247], ["O", 0.9824, 0.8085, 0.7254], ["O", 0.6494, 0.2368, 0.8963], ["O", 0.3551, 0.829, 0.9343], ["Al", 0.2557, 0.741, 0.4876], ["O", 0.825, 0.4051, 0.0637], ["O", 0.6592, 0.2015, 0.405], ["Nd", 0.8052, 0.7976, 0.2896], ["Nd", 0.6993, 0.3552, 0.2312], ["O", 0.4816, 0.0776, 0.3225]]}, "structure_after_r2scan": {"lattice_angstrom": [[11.323, -0.206, -0.355], [-0.206, 11.247, 0.444], [-0.355, 0.444, 11.841]], "sites_fractional": [["Al", 0.3903, 0.3178, 0.7379], ["O", 0.9731, 0.4911, 0.5385], ["O", 0.7396, 0.0247, 0.9136], ["Al", 0.0705, 0.5403, 0.8344], ["Nd", 0.957, 0.5812, 0.0955], ["O", 0.6113, 0.6869, 0.5766], ["O", 0.7301, 0.0368, 0.4412], ["Nd", 0.0332, 0.6745, 0.5954], ["O", 0.2187, 0.5979, 0.4963], ["O", 0.543, 0.6695, 0.8456], ["O", 0.934, 0.5766, 0.7608], ["O", 0.2168, 0.7934, 0.6108], ["O", 0.0814, 0.4148, 0.1628], ["O", 0.6438, 0.0256, 0.6814], ["Nd", 0.1611, 0.4438, 0.3543], ["Al", 0.6317, 0.1174, 0.9566], ["Nd", 0.9452, 0.2481, 0.0969], ["O", 0.8939, 0.2435, 0.8901], ["Al", 0.3558, 0.5594, 0.1857], ["Nd", 0.1976, 0.2086, 0.5784], ["O", 0.7845, 0.6044, 0.187], ["Al", 0.9588, 0.3377, 0.5693], ["Al", 0.5395, 0.8099, 0.1531], ["Nd", 0.6511, 0.6208, 0.0315], ["O", 0.9122, 0.8157, 0.9559], ["O", 0.6538, 0.4962, 0.7244], ["O", 0.6164, 0.1412, 0.0985], ["Nd", 0.7807, 0.4092, 0.8714], ["O", 0.4375, 0.9269, 0.1194], ["O", 0.7511, 0.7982, 0.7615], ["O", 0.8169, 0.6073, 0.9329], ["O", 0.9395, 0.9392, 0.2887], ["Al", 0.5024, 0.0831, 0.6399], ["Al", 0.1745, 0.3996, 0.051], ["O", 0.4944, 0.0419, 0.9198], ["Nd", 0.7622, 0.5249, 0.5677], ["O", 0.8575, 0.2335, 0.2618], ["O", 0.4849, 0.1026, 0.4906], ["O", 0.0923, 0.8258, 0.1357], ["Nd", 0.7309, 0.8693, 0.5758], ["Al", 0.5032, 0.065, 0.1652], ["O", 0.3998, 0.8064, 0.4391], ["Al", 0.2801, 0.5351, 0.6276], ["Al", 0.8799, 0.968, 0.9522], ["Nd", 0.5188, 0.6581, 0.3885], ["Nd", 0.343, 0.6128, 0.8723], ["O", 0.1582, 0.9827, 0.7408], ["Al", 0.2661, 0.9341, 0.654], ["O", 0.1645, 0.0493, 0.222], ["O", 0.4828, 0.2344, 0.6615], ["Nd", 0.4666, 0.3311, 0.4533], ["Nd", 0.3251, 0.9964, 0.368], ["Al", 0.5993, 0.1031, 0.3945], ["Al", 0.0069, 0.9508, 0.7138], ["O", 0.2395, 0.0246, 0.9915], ["O", 0.6304, 0.7888, 0.2805], ["O", 0.8509, 0.7266, 0.5008], ["O", 0.1772, 0.8177, 0.367], ["O", 0.322, 0.3926, 0.6087], ["O", 0.5804, 0.4399, 0.1071], ["O", 0.2376, 0.0262, 0.5277], ["O", 0.2236, 0.6202, 0.2184], ["O", 0.1692, 0.2421, 0.051], ["O", 0.2739, 0.2798, 0.4059], ["O", 0.389, 0.4929, 0.3246], ["O", 0.6207, 0.8187, 0.0328], ["O", 0.1201, 0.6411, 0.9365], ["O", 0.0298, 0.2766, 0.4583], ["Nd", 0.5814, 0.8787, 0.8354], ["O", 0.415, 0.9612, 0.6962], ["O", 0.3831, 0.1598, 0.1446], ["Nd", 0.1043, 0.1911, 0.8598], ["Nd", 0.8138, 0.1474, 0.7275], ["O", 0.9654, 0.0337, 0.0625], ["O", 0.9116, 0.0048, 0.6037], ["Nd", 0.4733, 0.3125, 0.0154], ["O", 0.8086, 0.3159, 0.6016], ["O", 0.006, 0.6425, 0.285], ["O", 0.4041, 0.6112, 0.6783], ["O", 0.3159, 0.4715, 0.0656], ["O", 0.0259, 0.2462, 0.6814], ["O", 0.1793, 0.5554, 0.7329], ["O", 0.0881, 0.4094, 0.9207], ["Al", 0.239, 0.1153, 0.1077], ["Al", 0.559, 0.6163, 0.7072], ["O", 0.6426, 0.4913, 0.4139], ["O", 0.963, 0.0206, 0.8331], ["Nd", 0.1247, 0.8441, 0.9335], ["O", 0.2713, 0.2217, 0.7709], ["Al", 0.1341, 0.7298, 0.2558], ["O", 0.4665, 0.6677, 0.1567], ["Al", 0.0396, 0.9585, 0.1823], ["Al", 0.3764, 0.9558, 0.9756], ["Nd", 0.914, 0.098, 0.4004], ["Al", 0.8718, 0.7228, 0.8334], ["O", 0.4099, 0.4138, 0.8487], ["O", 0.9955, 0.7971, 0.7509], ["O", 0.6302, 0.2638, 0.8969], ["O", 0.3373, 0.8214, 0.9142], ["Al", 0.2642, 0.752, 0.4812], ["O", 0.8339, 0.4076, 0.0686], ["O", 0.5981, 0.2517, 0.3416], ["Nd", 0.8363, 0.7553, 0.3055], ["Nd", 0.7207, 0.3889, 0.2491], ["O", 0.5191, 0.0141, 0.3033]]}, "run_times": ["r²SCAN and HSE06 on the channel's crystal in our DFT code (4 atoms): 11 s on 16 vCPUs (Intel Xeon).", "melt, quench and vibrations of the glass with PET-MAD, 6 runs (105 atoms): 1,451 to 5,442 s each on 4 vCPUs (AMD EPYC, Intel Xeon).", "r²SCAN relaxation of the glass in our DFT code, 6 runs (105 atoms): 212 to 627 s each on 16 vCPUs (AMD EPYC, Intel Xeon).", "levels of the glass in our DFT code, once with HSE06 and twice with dielectric-dependent PBE0, 6 runs (105 atoms): 181 to 451 s each on 16 vCPUs (AMD EPYC).", "melt and quench of the insulator on the channel with PET-MAD, 10 runs (287 atoms): 630 to 2,578 s each on 16 vCPUs (AMD EPYC, Intel Xeon).", "r²SCAN relaxation of the stack in our DFT code, 10 runs (377 atoms): 400 to 928 s each on 16 vCPUs (AMD EPYC, Intel Xeon)."]}